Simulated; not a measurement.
{"material": "K on CdZnTe₂(001)", "family": "semiconductors under one contact", "design": {"semiconductor": "CdZnTe2", "face": "(001)", "contact": "K"}, "name": "K on CdZnTe₂(001)", "semiconductor": "CdZnTe2", "semiconductor_face": "(001)", "contact": "K", "contact_structure": "bcc", "contact_space_group": "Im-3m", "spin": "none, so any magnetic order is left out", "terminating_element": null, "segregated_element": null, "method": "Periodic cells of alternating semiconductor and contact, each with two interfaces and its own orientation of the contact, which takes the strain. The learned potential PET-MAD chose each cell's endings and arrangement. Our DFT code then relaxed all but the semiconductor's middle in r²SCAN (PAW, 480 eV). A barrier joins r²SCAN's Fermi level to the bulk's HSE06 band edges through the electrostatic potential in that middle, with spin–orbit coupling in the valence edge. It and the interface energy are means of the cell's two interfaces. The interface energy is against the bulk semiconductor and the strained contact, whose strain energy is the learned potential's, at the chemical potentials given, which are in the middle of any range that is left free, and against the pure element for any added atoms. That with no reservoir has each cell at the potentials that favour it least, of those that the two crystals allow with the difference between the two mixed elements held as given. A relaxation has settled once its forces are under 0.12 eV/Å and the next step promises under 0.03 eV, or once they are under 0.35 eV/Å and two steps have gained under 0.03 eV.", "check_against_measurements": {"summary": "The calculated electron barriers were compared with 84 published values, for cleanly laid metals and a few silicides on 16 semiconductors, and their difference between two semiconductors under one contact was 0.42 eV off (root mean square), or 0.38 eV without two partly finished cases. Diamond, SiC, GaN and ZnO were then set aside, as their barriers had been 0.6 to 1.2 eV off in separate checks of changing the contact, and on the other eleven it was 0.30 eV off, against 0.58 eV for predicting none, with barriers that were 0.16 eV too low on average, and nearly 0.4 eV on ZnS, ZnTe and CdTe. The difference between two contacts on one III–V crystal was worse than predicting none, and so was that between two nitrides or other such compounds on Si or Ge. On Ge, counting a later comparison, six of the seven contacts that were calculated under 0.35 eV measure 0.49 to 0.60. The ordered alloys, InAs, GaSb, AlSb, AlP, BP, BAs, BeTe, CdSe, the polar faces of CdS, compound contacts on any of these but Si and Ge, hole barriers, interface energies and the effect of changing the face are unchecked.", "properties": {"electron barrier": {"bar": "missed, with an error in a change of 0.42 eV, against a bar of 0.40 and 1.50 for predicting no change, once two partly finished cases are counted", "least_change_taken_as_resolved": "0.45 eV"}}, "failed": {"a barrier's change between two contacts on one III–V crystal": "an error in a change of 0.22 eV, against a bar of 0.40 and 0.17 for predicting no change", "a barrier's change between two nitrides or other such compounds on Si or Ge": "an error in a change of 0.36 eV, against a bar of 0.40 and 0.26 for predicting no change"}}, "notes": ["every interface is clean and at 0 K; the search lets the outer 3 to 4 Å of each crystal mix, which for a reactive metal can take up most or all of the contact, as that may be only 11 Å thick", "the search is short and can miss the lowest arrangement, and the barriers have no image lowering or band bending", "the k-mesh is shifted to leave out the zone's centre, so states at a band's very edge aren't sampled; a negative barrier means that the Fermi level lies in the band, and its size is rough", "VASP supplied the band edges' small steps from the k-mesh to the true extrema, and the spin–orbit shift", "the two mixed elements' chemical potentials differ as the energies of formation of CdTe and ZnTe do, or as nearly as the contact allows", "CdZnTe₂ is an ordered crystal, which stands for the alloy with equal parts", "a parent compound's calculated gap is 0.2 to 0.4 eV too narrow, so this crystal's is probably narrower than the real alloy's"], "caution": "Some of these results are doubtful; see the notes after them.", "electron_barrier_eV": 0.24, "hole_barrier_eV": 1.24, "hse06_band_gap_eV": 1.48, "interface_energy_J_per_m2": -1.98, "interface_energy_with_no_reservoir_J_per_m2": -1.66, "values_are": "means over the cells", "cells_without_a_result": 0, "barrier_standard_error_eV": 0.32, "barrier_standard_error_is": "from the difference between a cell's two interfaces", "chemical_potentials_against_the_elements_eV": {"Cd": -0.56, "Zn": -0.56, "Te": -0.56, "K": 0.0}, "cells": [{"contact_face": "(100)", "contact_strains_percent": [-6.5, -6.5], "area_angstrom2": 99.8, "formula": "Cd20K20Te46Zn18", "electron_barrier_eV": 0.24, "hole_barrier_eV": 1.23, "interface_energy_J_per_m2": -2.05, "rough_electron_barriers_at_the_semiconductors_upper_and_lower_faces_from_the_field_in_its_middle_eV": [0.85, -0.36], "k_mesh": [4, 4, 1], "largest_force_eV_per_angstrom": 0.138, "relaxation_settled": true, "thickest_mixed_layer_angstrom": 6.6, "contact_atoms": 20, "contact_atoms_over_3.6_angstrom_from_the_semiconductors": 0, "structure_from_the_learned_potential": {"lattice_angstrom": [[4.468, 8.936, 0.0], [-8.936, 4.468, 0.0], [3.675, 4.015, 35.918]], "species": ["K", "Te", "Te", "Te", "K", "K", "Te", "K", "K", "K", "K", "Te", "Te", "Te", "K", "Cd", "Cd", "Cd", "Cd", "Cd", "Te", "Te", "Te", "Te", "Te", "Zn", "Zn", "Zn", "Zn", "Zn", "Te", "Te", "Te", "Te", "Te", "Cd", "Cd", "Cd", "Cd", "Cd", "Te", "Te", "Te", "Te", "Te", "Zn", "Zn", "Zn", "Zn", "Zn", "Te", "Te", "Te", "Te", "Te", "Cd", "Cd", "Cd", "Cd", "Cd", "Te", "Te", "Te", "Te", "Te", "Zn", "Zn", "Zn", "Zn", "Zn", "Te", "Te", "Te", "Te", "Te", "Cd", "Cd", "Cd", "Cd", "Cd", "Te", "Te", "Te", "Te", "Te", "Zn", "K", "K", "K", "K", "Zn", "Zn", "K", "K", "K", "K", "Te", "Te", "Te", "Te", "K", "K", "K", "K"], "cartesian_positions_angstrom": [[4.117, 5.928, -20.447], [-0.054, -0.126, -18.422], [0.602, 5.068, -16.997], [-4.774, 4.358, -16.947], [1.045, 8.482, -16.586], [-5.252, 10.62, -15.342], [-2.314, 8.827, -15.135], [-0.011, 2.521, -14.474], [-0.141, 6.448, -13.828], [-4.583, 6.412, -14.292], [-4.874, 2.404, -13.985], [-2.432, 4.316, -12.71], [2.344, 8.832, -13.094], [-6.5, 8.748, -12.698], [-3.096, 9.024, -11.612], [-2.248, 1.952, -11.106], [2.394, 6.699, -11.176], [-6.737, 6.507, -11.059], [-2.217, 5.724, -10.407], [-6.713, 3.776, -10.846], [0.13, 6.73, -9.352], [-0.099, 11.112, -9.448], [-4.507, 6.722, -9.193], [-4.406, 11.241, -9.331], [-0.065, 2.245, -9.307], [-4.47, 4.364, -7.832], [-4.451, 9.033, -7.793], [-0.009, 0.052, -7.816], [0.016, 4.478, -7.831], [-0.016, 8.981, -7.844], [-6.702, 4.468, -6.376], [2.234, 4.468, -6.376], [2.234, 8.936, -6.376], [-2.234, 4.468, -6.376], [-2.234, 8.936, -6.376], [-2.234, 11.169, -4.653], [-6.702, 6.702, -4.653], [2.234, 6.702, -4.653], [-2.234, 2.234, -4.653], [-2.234, 6.702, -4.653], [0.0, 11.169, -2.929], [-4.468, 6.702, -2.929], [-4.468, 11.169, -2.929], [0.0, 2.234, -2.929], [0.0, 6.702, -2.929], [-4.468, 4.468, -1.464], [-4.468, 8.936, -1.464], [0.0, 0.0, -1.464], [0.0, 4.468, -1.464], [0.0, 8.936, -1.464], [-6.702, 4.468, 0.0], [2.234, 4.468, 0.0], [2.234, 8.936, 0.0], [-2.234, 4.468, 0.0], [-2.234, 8.936, 0.0], [-2.234, 11.169, 1.724], [-6.702, 6.702, 1.724], [2.234, 6.702, 1.724], [-2.234, 2.234, 1.724], [-2.234, 6.702, 1.724], [0.0, 11.169, 3.447], [-4.468, 6.702, 3.447], [-4.468, 11.169, 3.447], [0.0, 2.234, 3.447], [0.0, 6.702, 3.447], [-4.468, 4.468, 4.912], [-4.468, 8.936, 4.912], [0.0, 0.0, 4.912], [0.0, 4.468, 4.912], [0.0, 8.936, 4.912], [-6.702, 4.468, 6.376], [2.234, 4.468, 6.376], [2.234, 8.936, 6.376], [-2.234, 4.468, 6.376], [-2.234, 8.936, 6.376], [-2.093, 11.156, 8.095], [-6.834, 6.715, 8.117], [2.192, 6.682, 8.061], [-2.184, 2.256, 8.147], [-2.258, 6.707, 8.079], [-0.02, 6.666, 9.816], [0.056, 11.184, 9.928], [-4.525, 6.722, 9.873], [-4.431, 11.101, 9.783], [0.004, 2.34, 10.038], [-5.683, 8.945, 10.606], [-6.781, 4.426, 11.264], [-2.076, 8.947, 11.378], [-2.321, 4.614, 11.226], [2.285, 8.773, 11.071], [0.957, 4.625, 11.433], [0.218, 5.378, 13.797], [-5.499, 9.904, 13.89], [-0.46, 0.667, 15.365], [-1.965, 8.264, 15.539], [0.485, 11.118, 13.456], [1.126, 7.927, 14.234], [-2.272, 4.808, 14.719], [-2.634, 11.597, 14.328], [-7.785, 8.197, 16.018], [1.712, 6.914, 17.491], [-2.975, 10.974, 17.712], [-3.164, 1.663, 18.205], [-2.876, 5.809, 18.039]]}, "structure_relaxed_in_r2scan": {"lattice_angstrom": [[4.468, 8.936, 0.0], [-8.936, 4.468, 0.0], [3.561, 3.933, 36.082]], "species": ["K", "Te", "Te", "Te", "K", "K", "Te", "K", "K", "K", "K", "Te", "Te", "Te", "K", "Cd", "Cd", "Cd", "Cd", "Cd", "Te", "Te", "Te", "Te", "Te", "Zn", "Zn", "Zn", "Zn", "Zn", "Te", "Te", "Te", "Te", "Te", "Cd", "Cd", "Cd", "Cd", "Cd", "Te", "Te", "Te", "Te", "Te", "Zn", "Zn", "Zn", "Zn", "Zn", "Te", "Te", "Te", "Te", "Te", "Cd", "Cd", "Cd", "Cd", "Cd", "Te", "Te", "Te", "Te", "Te", "Zn", "Zn", "Zn", "Zn", "Zn", "Te", "Te", "Te", "Te", "Te", "Cd", "Cd", "Cd", "Cd", "Cd", "Te", "Te", "Te", "Te", "Te", "Zn", "K", "K", "K", "K", "Zn", "Zn", "K", "K", "K", "K", "Te", "Te", "Te", "Te", "K", "K", "K", "K"], "cartesian_positions_angstrom": [[4.128, 6.132, -20.69], [-0.151, -0.197, -18.273], [0.622, 5.11, -17.05], [-4.682, 4.387, -16.998], [1.022, 8.562, -16.698], [-5.266, 10.648, -15.426], [-2.3, 8.861, -15.184], [-0.045, 2.516, -14.598], [-0.141, 6.456, -13.915], [-4.545, 6.426, -14.352], [-4.861, 2.464, -14.058], [-2.406, 4.329, -12.696], [2.333, 8.832, -13.046], [-6.5, 8.737, -12.731], [-3.053, 9.043, -11.678], [-2.242, 1.964, -11.095], [2.373, 6.668, -11.18], [-6.741, 6.516, -11.073], [-2.22, 5.733, -10.392], [-6.715, 3.795, -10.848], [0.129, 6.728, -9.342], [-0.103, 11.117, -9.445], [-4.521, 6.718, -9.201], [-4.399, 11.231, -9.353], [-0.048, 2.247, -9.305], [-4.471, 4.361, -7.829], [-4.454, 9.026, -7.802], [-0.015, 0.039, -7.825], [0.018, 4.478, -7.833], [-0.016, 8.985, -7.836], [-6.702, 4.468, -6.376], [2.234, 4.468, -6.376], [2.234, 8.936, -6.376], [-2.234, 4.468, -6.376], [-2.234, 8.936, -6.376], [-2.234, 11.169, -4.653], [-6.702, 6.702, -4.653], [2.234, 6.702, -4.653], [-2.234, 2.234, -4.653], [-2.234, 6.702, -4.653], [0.0, 11.169, -2.929], [-4.468, 6.702, -2.929], [-4.468, 11.169, -2.929], [0.0, 2.234, -2.929], [0.0, 6.702, -2.929], [-4.468, 4.468, -1.464], [-4.468, 8.936, -1.464], [0.0, 0.0, -1.464], [0.0, 4.468, -1.464], [0.0, 8.936, -1.464], [-6.702, 4.468, 0.0], [2.234, 4.468, 0.0], [2.234, 8.936, 0.0], [-2.234, 4.468, 0.0], [-2.234, 8.936, 0.0], [-2.234, 11.169, 1.724], [-6.702, 6.702, 1.724], [2.234, 6.702, 1.724], [-2.234, 2.234, 1.724], [-2.234, 6.702, 1.724], [0.0, 11.169, 3.447], [-4.468, 6.702, 3.447], [-4.468, 11.169, 3.447], [0.0, 2.234, 3.447], [0.0, 6.702, 3.447], [-4.468, 4.468, 4.912], [-4.468, 8.936, 4.912], [0.0, 0.0, 4.912], [0.0, 4.468, 4.912], [0.0, 8.936, 4.912], [-6.702, 4.468, 6.376], [2.234, 4.468, 6.376], [2.234, 8.936, 6.376], [-2.234, 4.468, 6.376], [-2.234, 8.936, 6.376], [-2.117, 11.156, 8.099], [-6.82, 6.711, 8.129], [2.204, 6.689, 8.072], [-2.188, 2.251, 8.157], [-2.242, 6.705, 8.088], [-0.005, 6.671, 9.804], [0.044, 11.199, 9.924], [-4.504, 6.721, 9.852], [-4.423, 11.111, 9.77], [-0.0, 2.34, 10.01], [-5.738, 8.935, 10.59], [-6.801, 4.437, 11.284], [-2.092, 8.944, 11.363], [-2.307, 4.61, 11.26], [2.275, 8.762, 11.123], [0.978, 4.644, 11.496], [0.045, 5.413, 13.667], [-5.627, 9.949, 13.852], [-0.493, 0.687, 15.439], [-1.983, 8.245, 15.614], [0.422, 11.168, 13.482], [1.072, 8.004, 14.321], [-2.362, 4.827, 14.879], [-2.718, 11.58, 14.437], [-7.876, 8.292, 16.123], [1.665, 6.915, 17.533], [-3.137, 10.859, 17.788], [-3.247, 1.682, 18.135], [-2.993, 5.79, 18.142]]}}, {"contact_face": "(110)", "contact_strains_percent": [2.4, -3.4], "area_angstrom2": 119.8, "formula": "Cd24K24Te55Zn23", "electron_barrier_eV": 0.23, "hole_barrier_eV": 1.25, "interface_energy_J_per_m2": -1.92, "rough_electron_barriers_at_the_semiconductors_upper_and_lower_faces_from_the_field_in_its_middle_eV": [0.02, 0.44], "k_mesh": [4, 2, 1], "largest_force_eV_per_angstrom": 0.061, "relaxation_settled": true, "thickest_mixed_layer_angstrom": 7.0, "contact_atoms": 24, "contact_atoms_over_3.6_angstrom_from_the_semiconductors": 0, "structure_from_the_learned_potential": {"lattice_angstrom": [[8.936, 0.0, 0.0], [0.0, 13.403, 0.0], [1.156, -0.063, 36.449]], "species": ["Te", "Te", "Te", "Te", "Te", "Cd", "Te", "K", "K", "K", "K", "K", "Te", "K", "Cd", "Cd", "Cd", "Cd", "K", "Cd", "Te", "Te", "Te", "Te", "Te", "Te", "Zn", "Zn", "Zn", "Zn", "Zn", "Zn", "Te", "Te", "Te", "Te", "Te", "Te", "Cd", "Cd", "Cd", "Cd", "Cd", "Cd", "Te", "Te", "Te", "Te", "Te", "Te", "Zn", "Zn", "Zn", "Zn", "Zn", "Zn", "Te", "Te", "Te", "Te", "Te", "Te", "Cd", "Cd", "Cd", "Cd", "Cd", "Cd", "Te", "Te", "Te", "Te", "Te", "Te", "Zn", "Zn", "Zn", "Zn", "Zn", "Zn", "Te", "Te", "Te", "Te", "Te", "Te", "Cd", "Cd", "Cd", "Cd", "Cd", "Cd", "Te", "Te", "Te", "Te", "Te", "Te", "Zn", "Zn", "Zn", "K", "K", "K", "K", "K", "Te", "Zn", "Zn", "Te", "Te", "Te", "Te", "Te", "K", "K", "K", "K", "K", "K", "K", "K", "K", "K", "K", "K"], "cartesian_positions_angstrom": [[7.825, 0.774, -17.867], [1.663, 10.379, -14.808], [7.302, 5.066, -15.71], [2.852, 6.152, -15.674], [6.197, 9.226, -13.795], [5.401, 6.897, -14.987], [2.611, 1.585, -13.837], [9.05, 7.284, -13.48], [4.568, 4.244, -13.173], [8.835, 3.472, -13.108], [4.208, 12.002, -13.169], [0.956, 12.515, -12.237], [6.874, 0.546, -12.713], [3.2, 8.572, -12.199], [2.405, 2.572, -11.148], [2.231, 5.292, -10.699], [6.668, 2.627, -10.774], [6.765, 5.345, -10.614], [6.744, 8.95, -10.444], [6.684, 12.361, -10.385], [0.084, 6.74, -9.381], [0.106, 11.191, -9.328], [4.454, 6.714, -9.365], [4.253, 11.21, -9.528], [0.145, 2.16, -9.326], [4.407, 2.154, -9.204], [0.025, -0.035, -7.795], [8.958, 4.416, -7.839], [8.95, 8.979, -7.79], [4.439, 13.287, -7.797], [4.46, 4.446, -7.801], [4.443, 9.006, -7.857], [6.702, 0.0, -6.376], [6.702, 4.468, -6.376], [6.702, 8.936, -6.376], [2.234, 13.403, -6.376], [2.234, 4.468, -6.376], [2.234, 8.936, -6.376], [6.702, 11.169, -4.653], [6.702, 2.234, -4.653], [6.702, 6.702, -4.653], [2.234, 11.169, -4.653], [2.234, 2.234, -4.653], [2.234, 6.702, -4.653], [0.0, 11.169, -2.929], [8.936, 2.234, -2.929], [0.0, 6.702, -2.929], [4.468, 11.169, -2.929], [4.468, 2.234, -2.929], [4.468, 6.702, -2.929], [0.0, 0.0, -1.464], [8.936, 4.468, -1.464], [8.936, 8.936, -1.464], [4.468, 13.403, -1.464], [4.468, 4.468, -1.464], [4.468, 8.936, -1.464], [6.702, 0.0, 0.0], [6.702, 4.468, 0.0], [6.702, 8.936, 0.0], [2.234, 13.403, 0.0], [2.234, 4.468, 0.0], [2.234, 8.936, 0.0], [6.702, 11.169, 1.724], [6.702, 2.234, 1.724], [6.702, 6.702, 1.724], [2.234, 11.169, 1.724], [2.234, 2.234, 1.724], [2.234, 6.702, 1.724], [0.0, 11.169, 3.447], [8.936, 2.234, 3.447], [0.0, 6.702, 3.447], [4.468, 11.169, 3.447], [4.468, 2.234, 3.447], [4.468, 6.702, 3.447], [0.0, 0.0, 4.912], [8.936, 4.468, 4.912], [8.936, 8.936, 4.912], [4.468, 13.403, 4.912], [4.468, 4.468, 4.912], [4.468, 8.936, 4.912], [6.702, 0.0, 6.376], [6.702, 4.468, 6.376], [6.702, 8.936, 6.376], [2.234, 13.403, 6.376], [2.234, 4.468, 6.376], [2.234, 8.936, 6.376], [6.715, 11.132, 8.066], [6.95, 2.244, 8.087], [6.702, 6.741, 8.083], [2.204, 11.175, 8.081], [2.25, 2.241, 8.103], [2.174, 6.696, 8.12], [4.555, 1.983, 9.799], [-0.038, 11.285, 9.825], [8.854, 6.66, 9.922], [4.479, 11.143, 9.787], [4.478, 6.577, 9.857], [0.142, 2.233, 10.083], [0.521, 8.998, 10.793], [3.877, 8.886, 10.787], [2.627, 2.506, 11.422], [6.543, 4.269, 11.591], [2.303, 12.642, 11.925], [6.494, 13.179, 11.693], [2.255, 5.66, 12.194], [6.796, 7.495, 13.898], [2.22, 9.079, 12.813], [0.75, 2.497, 13.059], [3.608, 2.522, 13.712], [8.738, 4.61, 14.286], [4.239, 0.222, 14.797], [-0.138, 0.278, 13.985], [4.386, 4.732, 14.894], [7.95, 8.886, 17.043], [1.763, 6.984, 15.589], [6.704, 5.689, 17.603], [1.627, 11.364, 15.607], [1.73, 2.316, 16.187], [6.98, 12.132, 16.398], [6.75, 2.29, 15.761], [5.321, 9.254, 19.521], [10.01, 8.03, 19.659], [8.76, -1.722, 20.892], [6.793, 1.996, 20.729], [3.06, -0.38, 19.693], [11.171, 3.299, 19.924]]}, "structure_relaxed_in_r2scan": {"lattice_angstrom": [[8.936, 0.0, 0.0], [0.0, 13.403, 0.0], [1.054, -0.033, 36.954]], "species": ["Te", "Te", "Te", "Te", "Te", "Cd", "Te", "K", "K", "K", "K", "K", "Te", "K", "Cd", "Cd", "Cd", "Cd", "K", "Cd", "Te", "Te", "Te", "Te", "Te", "Te", "Zn", "Zn", "Zn", "Zn", "Zn", "Zn", "Te", "Te", "Te", "Te", "Te", "Te", "Cd", "Cd", "Cd", "Cd", "Cd", "Cd", "Te", "Te", "Te", "Te", "Te", "Te", "Zn", "Zn", "Zn", "Zn", "Zn", "Zn", "Te", "Te", "Te", "Te", "Te", "Te", "Cd", "Cd", "Cd", "Cd", "Cd", "Cd", "Te", "Te", "Te", "Te", "Te", "Te", "Zn", "Zn", "Zn", "Zn", "Zn", "Zn", "Te", "Te", "Te", "Te", "Te", "Te", "Cd", "Cd", "Cd", "Cd", "Cd", "Cd", "Te", "Te", "Te", "Te", "Te", "Te", "Zn", "Zn", "Zn", "K", "K", "K", "K", "K", "Te", "Zn", "Zn", "Te", "Te", "Te", "Te", "Te", "K", "K", "K", "K", "K", "K", "K", "K", "K", "K", "K", "K"], "cartesian_positions_angstrom": [[7.61, 0.504, -18.327], [1.828, 10.48, -15.34], [7.1, 5.165, -15.881], [2.843, 6.553, -17.375], [6.055, 9.184, -14.308], [4.968, 6.962, -15.607], [2.609, 1.798, -14.68], [9.279, 7.507, -14.332], [4.495, 4.23, -13.201], [8.958, 3.581, -13.237], [4.254, 12.3, -13.863], [1.513, 13.571, -11.667], [7.003, 0.576, -12.698], [3.058, 9.313, -12.253], [2.221, 3.669, -10.565], [2.074, 6.209, -11.745], [6.667, 2.655, -10.767], [6.746, 5.344, -10.455], [6.827, 8.848, -10.878], [6.763, 12.334, -10.45], [0.114, 6.673, -9.331], [0.176, 11.149, -9.431], [4.365, 6.694, -9.44], [4.361, 11.214, -9.514], [0.04, 2.162, -9.171], [4.359, 2.138, -9.244], [0.013, -0.109, -7.809], [8.941, 4.473, -7.805], [8.929, 8.907, -7.848], [4.454, 13.324, -7.821], [4.458, 4.467, -7.867], [4.477, 8.904, -7.905], [6.702, 0.0, -6.376], [6.702, 4.468, -6.376], [6.702, 8.936, -6.376], [2.234, 13.403, -6.376], [2.234, 4.468, -6.376], [2.234, 8.936, -6.376], [6.702, 11.169, -4.653], [6.702, 2.234, -4.653], [6.702, 6.702, -4.653], [2.234, 11.169, -4.653], [2.234, 2.234, -4.653], [2.234, 6.702, -4.653], [0.0, 11.169, -2.929], [8.936, 2.234, -2.929], [0.0, 6.702, -2.929], [4.468, 11.169, -2.929], [4.468, 2.234, -2.929], [4.468, 6.702, -2.929], [0.0, 0.0, -1.464], [8.936, 4.468, -1.464], [8.936, 8.936, -1.464], [4.468, 13.403, -1.464], [4.468, 4.468, -1.464], [4.468, 8.936, -1.464], [6.702, 0.0, 0.0], [6.702, 4.468, 0.0], [6.702, 8.936, 0.0], [2.234, 13.403, 0.0], [2.234, 4.468, 0.0], [2.234, 8.936, 0.0], [6.702, 11.169, 1.724], [6.702, 2.234, 1.724], [6.702, 6.702, 1.724], [2.234, 11.169, 1.724], [2.234, 2.234, 1.724], [2.234, 6.702, 1.724], [0.0, 11.169, 3.447], [8.936, 2.234, 3.447], [0.0, 6.702, 3.447], [4.468, 11.169, 3.447], [4.468, 2.234, 3.447], [4.468, 6.702, 3.447], [0.0, 0.0, 4.912], [8.936, 4.468, 4.912], [8.936, 8.936, 4.912], [4.468, 13.403, 4.912], [4.468, 4.468, 4.912], [4.468, 8.936, 4.912], [6.702, 0.0, 6.376], [6.702, 4.468, 6.376], [6.702, 8.936, 6.376], [2.234, 13.403, 6.376], [2.234, 4.468, 6.376], [2.234, 8.936, 6.376], [6.731, 11.125, 8.067], [6.907, 2.244, 8.092], [6.72, 6.747, 8.087], [2.204, 11.174, 8.086], [2.239, 2.237, 8.106], [2.219, 6.694, 8.123], [4.516, 2.122, 9.834], [-0.025, 11.242, 9.833], [8.89, 6.635, 9.895], [4.488, 11.161, 9.774], [4.512, 6.6, 9.853], [0.123, 2.197, 10.044], [0.58, 8.956, 10.793], [3.891, 8.901, 10.795], [2.53, 2.401, 11.466], [6.625, 4.275, 11.667], [2.311, 12.508, 12.047], [6.523, 13.264, 11.586], [2.278, 5.613, 12.229], [6.884, 7.432, 13.896], [2.246, 9.017, 12.83], [0.72, 2.446, 13.182], [3.574, 2.43, 13.758], [8.845, 4.565, 14.439], [4.128, 0.158, 14.888], [-0.205, 0.216, 13.995], [4.504, 4.63, 14.698], [8.013, 8.824, 16.8], [2.041, 6.838, 15.973], [6.694, 5.712, 17.687], [1.49, 11.275, 15.771], [1.61, 2.13, 16.356], [6.863, 11.995, 16.315], [6.713, 2.224, 15.878], [5.46, 9.626, 19.464], [9.745, 8.428, 19.644], [8.92, -1.419, 21.598], [6.78, 2.057, 20.892], [2.927, -0.242, 19.668], [10.995, 3.653, 19.981]]}}], "notes_on_the_results": {"notes": ["in cells 1 and 2 the two interfaces together are rich in the semiconductor's anions, as the search could choose among a face's endings and add atoms; a real contact with fewer to draw on could have another barrier", "in cells 1 and 2 none of the contact's atoms is clear of the semiconductor's, so the Fermi level is the reacted layer's, which needn't be a metal", "at electron barriers under 0.16 eV the Fermi level is inside r²SCAN's own conduction band, whose electrons may hold the barrier up", "in all of its cells the two crystals have mixed, so the interface isn't abrupt: the barrier there is that of the mixed layer found, and not of the contact's own crystal and face, and the interface energy includes the heat of that reaction, as far as this thin cell and short search let it go", "the search could add or remove atoms at the chemical potentials given, as if from a reservoir, and the interface energy includes what that gained; had the two crystals been their only source, with pure elements left over or the alloy's proportions shifted, the same cells would give −1.66 J/m², or less if those elements reacted in turn", "in cells 1 and 2 the thin contact has sheared, changed its structure or lost its order, as most atoms in its middle have left its crystal's sites, and the interface energy includes what that gained", "along (001) this ordered alloy is a stack of pure planes, and the search tried only three of each face's four endings, so which parent compound's layer meets the contact, and a surplus of up to a plane, may come from that limit or from only a slight preference"]}, "run_times": ["structure search with the learned potential PET-MAD, 2 runs (104 to 126 atoms): 623 to 707 s each on 16 vCPUs (AMD EPYC, Intel Xeon).", "r²SCAN relaxation in our DFT code, 2 runs (104 to 126 atoms): 308 to 920 s each on 16 vCPUs (AMD EPYC).", "r²SCAN single point in our DFT code (104 atoms): 439 s on 60 vCPUs (Intel Xeon).", "r²SCAN single point in our DFT code (126 atoms): 80 s on 60 vCPUs (AMD EPYC)."]}